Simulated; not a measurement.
{"film": "amorphous LaAlO₃", "guest": "Ru", "charge": "0", "method": "Plane-wave PAW DFT in our DFT code, at Γ, in fixed periodic cells with one added atom of the guest. Many starts were proposed by a learned potential, and r²SCAN found every structure here, with a cutoff of 330 eV, coarse grids and a held total spin. Energies are single points at those structures, with a free spin and the program's search for lower electronic states, in r²SCAN, r²SCAN+rVV10 and PBEsol at 570 eV, and in HSE06 and DD-PBE0 at 510 eV. (The cutoffs are smooth, and the program's warnings quote their upper ends, 10% higher.) Another method may prefer another site, spin or path than r²SCAN's. DD-PBE0 is PBE0 with 1/ε∞ of exact exchange, here 0.29. A full shell with a wide gap was tested for a magnetic state only in r²SCAN. There is no spin–orbit coupling, and no thermal or zero-point term. A cell's highest filled and lowest empty Kohn–Sham levels are given where they lie at the guest, shifted for its images, which can put them outside the gap.", "cells": "The film is modelled by 6 periodic cells, with no surface, which were chosen from 8 for a low energy and a wide gap. First the learned potential PET-MAD-S 1.6 quenched them from the melt at a median rate of about 60 K/ps, with springs to keep hot anions from pairing. r²SCAN, in an earlier build of our DFT code, then aged each by keeping whichever of over 100 local disturbances lowered it, and r²SCAN+rVV10 relaxed it to zero stress. This record uses 2 of them.", "check_against_measurements": "This film and charge haven't been checked. In the method's main check, which it missed, singly charged ions' barriers in SiO₂ and As₂Se₃ were about a quarter too low. Six looser comparisons were from 56% too low to 31% too high, and four disputed or doubtful measurements were missed by factors of 2 to 9.", "known_errors": "Cells' barriers scatter by a median 21% of their mean. A missed chain leaves a barrier too high, and a missed site too low. Searched twice as hard from another seed, 11 barriers under 2.8 eV moved by a mean of 7% (37% at worst). Higher ones are usually too high: 11 moved by a mean of 12% (39% at worst), mostly downwards. The RPA, at r²SCAN's structures, differed from 113 full shells' barriers by a mean of 4%, and VASP's r²SCAN from 14 barriers by 1%. In cells four times as large, 9 barriers at charge +1 moved by a mean of 1.4%, and 3 other saddles weren't found again. Real films have rarer and deeper traps, and other defects, than a few small cells do.", "film_alone": {"atoms_in_a_cell": {"Al": 21, "La": 21, "O": 63}, "density_g_per_cm3": 4.99, "r²SCAN_permittivity_at_Γ_as_a_median_of_three_cells": {"static": 16.14, "optical": 3.48}, "gap_at_Γ_eV": {"r²SCAN": 4.15, "r²SCAN+rVV10": 4.06, "PBEsol": 3.61, "HSE06": 5.2, "DD-PBE0": 6.3}}, "definitions": "A cell's barrier is the highest top on the lowest chain of hops found that takes the guest from its lowest site to a site at least 10 Å away, and counts from the lowest site. The search, in r²SCAN, pulled the guest from the low sites in many directions, ran elastic bands between some of them, converged the saddles that mattered, and relaxed to both sides of each. The other methods were run only at the first site and r²SCAN's one or two highest tops, so they can miss their own highest. It's that atom's own barrier, with no field and no other defect. The charge is the whole cell's, and the barrier has no correction for its images. The film's strain energy is that of its atoms as they stand, with the guest taken away, over the untouched film. Its lasting change compares the last site with the first, each emptied and relaxed. Two of the film's atoms count as bonded up to 0.33 Å over their covalent radii's sum, unless both are Si, Ge, B or P and they share two or more N, O or C neighbours. A bond is listed as broken or made only if their distance also changes by over 0.5 Å, and a metal's contacts with metals, Si or Ge aren't listed.", "this_charge's_mean_energy_over_the_stablest_at_mid-gap_eV": {"r²SCAN": 1.09, "HSE06": 1.51}, "mean_barrier_eV": {"r²SCAN": 2.4, "r²SCAN+rVV10": 2.42, "PBEsol": 2.26, "HSE06": 2.32, "DD-PBE0": 2.32}, "methods_spread_percent_of_r²SCAN's": 7, "methods_agree_on_the_cells'_order": true, "rates": {"about": "log₁₀ of the rate a second of such a move, from each method's mean barrier, with an assumed prefactor of 10¹³ a second, no field, and the film and the charge unchanged. An error of 0.2 eV is 1.5 powers of ten at 400 °C.", "100 °C": {"r²SCAN": -19.4, "r²SCAN+rVV10": -19.7, "PBEsol": -17.5, "HSE06": -18.3, "DD-PBE0": -18.3, "r²SCAN's_slowest_and_fastest_cells": [-21.5, -17.4]}, "400 °C": {"r²SCAN": -5.0, "r²SCAN+rVV10": -5.1, "PBEsol": -3.9, "HSE06": -4.4, "DD-PBE0": -4.4, "r²SCAN's_slowest_and_fastest_cells": [-6.1, -3.8]}}, "by_cell": {"cell 1": {"search": "9 paths that a learned potential proposed, 189 pulls and 17 bands met 150 sites and 35 converged saddles, in 10,056 force calls, of which the last 4,030 gained little or nothing.", "barrier_eV": {"r²SCAN": 2.55, "r²SCAN+rVV10": 2.56, "PBEsol": 2.48, "HSE06": 2.52, "DD-PBE0": 2.51}, "r²SCAN": {"lowest_site": {"film's_bonds_changed": {"broken": {"La–O": 1}, "made": {"La–O": 1}}, "neighbours_Å": "O 2.13, O 2.15, O 2.20, O 2.23, La 2.53, La 2.97", "guest's_Bader_charge_e": 0.27, "cell's_moment_μB": 0, "highest_filled_level": {"over_the_film's_valence_edge_eV": 2.18, "share_on_the_guest": 0.68}, "film's_strain_energy_eV": 1.44, "atoms_within_3.6_Å_of_the_guest_xyz": "O 1.01 0.77 1.71; O 1.98 -0.82 -0.15; O -1.97 0.93 0.27; O -1.26 -0.99 -1.55; La -0.73 -2.31 0.73; Al -2.40 0.34 -1.32; Al 2.13 -0.83 1.70; La -0.49 2.73 1.07; La 2.26 0.94 -1.76; O 0.46 2.83 -1.16; O 0.96 -2.01 2.44; O -2.09 -1.00 2.41; La -0.30 0.04 3.58; O -2.04 1.61 -2.49"}, "highest_top": {"distance_from_the_lowest_site_Å": 8.3, "film's_bonds_changed_since_then": {"broken": {"La–O": 3}, "made": {"La–O": 3}}, "neighbours_Å": "O 1.99, O 2.05, La 2.25, La 3.26", "guest's_Bader_charge_e": 0.14, "cell's_moment_μB": 0.0, "guest's_Hirshfeld_moment_μB": 0.01, "highest_filled_level": {"over_the_film's_valence_edge_eV": 1.48, "share_on_the_guest": 0.69}, "lowest_empty_level": {"over_the_film's_valence_edge_eV": 2.81, "share_on_the_guest": 0.54}, "film's_strain_energy_eV": 2.59, "atoms_within_3.6_Å_of_the_guest_xyz": "O -0.57 1.79 0.64; O 1.91 0.73 0.01; La 0.55 -2.01 -0.83; Al 1.15 2.26 0.48; O -1.43 -2.29 1.00; O -2.98 -0.18 -1.02; La -2.95 -0.42 1.32; La -2.11 2.05 -1.43; La 2.72 -0.59 1.91; O 1.23 -2.76 1.56; O 2.87 -1.78 -1.07"}, "hops": [{"top_eV": 2.06, "neighbours_at_the_top_Å": "O 2.10, O 2.33, O 2.47, La 2.48, La 2.70", "next_site_eV": 1.02, "neighbours_there_Å": "O 2.16, O 2.16, O 2.18, O 2.31, La 2.48, La 2.90", "guest_moves_Å": 4.7, "film's_largest_move_Å": 0.6, "lesser_sites_passed": 8}, {"top_eV": 2.34, "neighbours_at_the_top_Å": "O 2.04, O 2.13, O 2.20, Al 2.31, La 2.56, O 2.71", "next_site_eV": 0.56, "neighbours_there_Å": "O 2.13, O 2.18, O 2.19, O 2.19, Al 2.45, Al 2.49, La 2.63, La 2.82, La 3.69", "guest_moves_Å": 3.5, "film's_largest_move_Å": 0.5, "lesser_sites_passed": 3}, {"top_eV": 2.3, "neighbours_at_the_top_Å": "O 2.08, O 2.17, O 2.21, La 2.59, La 2.82", "next_site_eV": 0.66, "neighbours_there_Å": "O 2.12, O 2.18, O 2.24, O 2.25, La 2.86, La 2.92, La 3.18", "guest_moves_Å": 2.5, "film's_largest_move_Å": 0.7, "lesser_sites_passed": 1}, {"top_eV": 2.55, "neighbours_at_the_top_Å": "O 1.99, O 2.05, La 2.25, La 3.26", "next_site_eV": 0.65, "neighbours_there_Å": "O 2.12, O 2.22, O 2.22, O 2.25, La 2.54, La 2.87", "guest_moves_Å": 3.4, "film's_largest_move_Å": 1.0, "lesser_sites_passed": 5}, {"top_eV": 1.75, "neighbours_at_the_top_Å": "O 2.19, O 2.22, O 2.31, O 2.43, La 2.64, La 2.90, La 2.92", "next_site_eV": 0.68, "neighbours_there_Å": "O 2.16, O 2.17, O 2.22, O 2.45, La 2.61", "guest_moves_Å": 1.5, "film's_largest_move_Å": 0.5, "lesser_sites_passed": 1}, {"top_eV": 1.76, "neighbours_at_the_top_Å": "O 2.08, O 2.26, O 2.28, O 2.71, La 2.72, La 3.25", "next_site_eV": 0.42, "neighbours_there_Å": "O 2.11, O 2.12, O 2.19, O 2.27, La 2.92", "guest_moves_Å": 1.9, "film's_largest_move_Å": 0.6, "lesser_sites_passed": 1}], "film's_bonds_changed_at_the_end": {"broken": {"La–O": 2}, "made": {"La–O": 1}}, "lasting_change_in_the_film_eV": 0.0}}, "cell 2": {"search": "9 paths that a learned potential proposed, 196 pulls and 14 bands met 133 sites and 34 converged saddles, in 9,700 force calls, of which the last 4,044 gained little or nothing.", "barrier_eV": {"r²SCAN": 2.25, "r²SCAN+rVV10": 2.27, "PBEsol": 2.05, "HSE06": 2.12, "DD-PBE0": 2.12}, "r²SCAN": {"lowest_site": {"film's_bonds_changed": {"broken": {"La–O": 1}, "made": {"La–O": 1}}, "neighbours_Å": "O 2.07, O 2.15, O 2.19, O 2.24, Al 2.41, La 2.67, La 2.92", "guest's_Bader_charge_e": 0.15, "cell's_moment_μB": 0, "highest_filled_level": {"over_the_film's_valence_edge_eV": 2.52, "share_on_the_guest": 0.7}, "film's_strain_energy_eV": 1.07, "atoms_within_3.6_Å_of_the_guest_xyz": "O -0.72 -1.06 -1.63; O 2.14 0.03 -0.21; O -2.15 0.29 0.25; O 0.07 1.04 1.98; Al -1.48 0.19 1.89; La 0.94 2.49 0.26; La -1.81 1.17 -1.97; Al 2.78 -1.40 0.56; O 1.72 -2.26 1.70; La -2.48 -2.23 -0.10; O -1.96 -1.40 2.51; O -0.72 3.23 -1.17; Al -0.07 -1.80 -3.05; La 2.51 0.47 -2.52"}, "highest_top": {"distance_from_the_lowest_site_Å": 5.0, "film's_bonds_changed_since_then": {"broken": {"La–O": 3}, "made": {"La–O": 1}}, "neighbours_Å": "O 1.86, O 2.06, La 2.62, O 2.69, La 2.99", "guest's_Bader_charge_e": 0.03, "cell's_moment_μB": 0.0, "guest's_Hirshfeld_moment_μB": 0.09, "highest_filled_level": {"over_the_film's_valence_edge_eV": 2.18, "share_on_the_guest": 0.63}, "lowest_empty_level": {"over_the_film's_valence_edge_eV": 3.46, "share_on_the_guest": 0.56}, "film's_strain_energy_eV": 1.94, "atoms_within_3.6_Å_of_the_guest_xyz": "O 0.02 1.24 -1.38; O -0.36 0.48 1.97; La 2.30 0.94 -0.82; Al -1.55 -0.92 1.91; O -1.40 -2.19 0.68; La -1.54 -1.65 -1.97; O 1.46 -2.28 1.51; Al -0.44 2.18 2.51; La -1.69 2.74 -1.07; O -2.97 0.39 -1.91"}, "hops": [{"top_eV": 0.96, "neighbours_at_the_top_Å": "O 2.02, O 2.13, O 2.29, La 2.73, Al 3.12", "next_site_eV": 0.71, "neighbours_there_Å": "O 2.07, O 2.18, O 2.28, O 2.28, Al 2.56, La 2.71, Al 3.08", "guest_moves_Å": 1.6, "film's_largest_move_Å": 0.9, "lesser_sites_passed": 1}, {"top_eV": 1.78, "neighbours_at_the_top_Å": "O 2.12, O 2.17, O 2.18, La 2.43, La 2.76", "next_site_eV": 1.45, "neighbours_there_Å": "O 2.09, O 2.11, O 2.15, La 2.39", "guest_moves_Å": 2.0, "film's_largest_move_Å": 1.2}, {"top_eV": 2.19, "neighbours_at_the_top_Å": "O 2.02, O 2.05, O 2.55, La 2.63, La 2.66", "next_site_eV": 0.96, "neighbours_there_Å": "O 2.07, O 2.21, O 2.21, O 2.38, Al 2.43, La 2.49", "guest_moves_Å": 2.7, "film's_largest_move_Å": 1.3, "lesser_sites_passed": 2}, {"top_eV": 2.25, "neighbours_at_the_top_Å": "O 1.86, O 2.06, La 2.62, O 2.69, La 2.99", "next_site_eV": 0.54, "neighbours_there_Å": "O 2.06, O 2.15, O 2.16, La 2.26, O 2.69", "guest_moves_Å": 2.7, "film's_largest_move_Å": 0.8, "lesser_sites_passed": 1}, {"top_eV": 1.57, "neighbours_at_the_top_Å": "O 2.13, O 2.13, O 2.36, La 2.46, O 2.71, La 2.95, La 2.97", "next_site_eV": 0.57, "neighbours_there_Å": "O 2.07, O 2.11, O 2.12, La 2.29, La 3.53", "guest_moves_Å": 1.8, "film's_largest_move_Å": 0.5}, {"top_eV": 2.13, "neighbours_at_the_top_Å": "O 2.03, O 2.19, O 2.21, La 2.43, La 3.13", "next_site_eV": 1.3, "neighbours_there_Å": "O 2.11, O 2.18, O 2.23, O 2.34, La 2.60, La 2.65", "guest_moves_Å": 3.8, "film's_largest_move_Å": 1.0, "lesser_sites_passed": 5}], "film's_bonds_changed_at_the_end": {"broken": {"La–O": 5}, "made": {"La–O": 5}}, "lasting_change_in_the_film_eV": 0.0}}}, "run_times": ["further relaxations at one charge, in r²SCAN at the searches' cutoff, in our DFT code (106 atoms): 107 s on one H200.", "a stretch of the search for hops, in r²SCAN at the searches' cutoff, in our DFT code, 7 runs (106 atoms): 600 to 7,659 s each on 16 vCPUs (AMD EPYC, AMD EPYC 9755, Intel Xeon, Intel Xeon 6975P-C).", "searches for saddles and their ends with a learned potential, and not DFT, 4 runs (106 atoms): 426 to 742 s each on one shared H100.", "saddles from proposed paths, in r²SCAN at the searches' cutoff, in our DFT code, 2 runs (106 atoms): 10,036 to 10,261 s each on 16 vCPUs (Intel Xeon).", "bands that could complete a lower chain, in r²SCAN at the searches' cutoff, in our DFT code, 2 runs (106 atoms): 64 to 69 s each on one H100.", "single points in r²SCAN, with the search for lower states, in our DFT code, 6 runs (105 to 106 atoms): 107 to 2,062 s each on 8 vCPUs (AMD EPYC, Intel Xeon).", "single points in r²SCAN, then r²SCAN+rVV10, then PBEsol, with the search for lower states, in our DFT code, 5 runs (106 atoms): 421 to 2,084 s each on 8 vCPUs (AMD EPYC, AMD EPYC 9755, Intel Xeon).", "single points in HSE06, then DD-PBE0, with the search for lower states, in our DFT code, 2 runs (106 atoms): 39 to 77 s each on one H100.", "relaxations of the film with the guest taken out, in r²SCAN at the searches' cutoff, in our DFT code, 2 runs (105 atoms): 441 to 1,082 s each on 4 vCPUs (Intel Xeon).", "further relaxations at one charge, in r²SCAN at the searches' cutoff, in our DFT code (106 atoms): 4,776 s on 16 vCPUs (Intel Xeon).", "single points in HSE06, then DD-PBE0, with the search for lower states, in our DFT code, 3 runs (106 atoms): 1,295 to 3,403 s each on 16 vCPUs (AMD EPYC, Intel Xeon)."]}